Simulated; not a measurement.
{"formula": "Y3SeBr7", "space_group": "P3m1", "property": "relaxed structure and formation energy", "method": {"name": "r²SCAN+rVV10", "program": "dft", "known_error": "On layered crystals in our tests, it missed measured formation enthalpies by 0.08 eV per atom and volumes by 1.9% on average. Its competing phases and elements may have used any of our builds. Put on one zero, their energies agreed within 0.13 meV per atom in nine of ten, but about one magnetic run in fifty ended in another state."}, "notes": ["A learned potential took the relaxation's first steps, and DFT finished it. No distortion of lower symmetry was looked for, except any that an order of spins or orbitals brings, so the crystal may be unstable against one.", "The hull is built from a list of measured and predicted phases of these elements, in the same method. Most of those were relaxed by a learned potential and then loosely by DFT, which in a few left the potential's cell as it was.", "In our tests the cohesive energies of 22 transition metals missed by 0.4 eV per atom on average, and a compound carries its elements' errors in proportion.", "A label such as Br1 counts that element's sites, in the structure's order.", "The formation energy is relative to hcp Y (ferromagnetic in r²SCAN+rVV10, unlike the real metal; the moments lower that metal by about 40 meV per Y atom), trigonal Se and solid Br₂.", "Our list of phases has no other structure of this formula, so none was compared.", "The gap of a halide in r²SCAN+rVV10 is typically 25 to 35% too narrow, by our tests."], "structure": {"cell": {"a": 8.156, "c": 6.297}, "sites": [["Y", "3d", 0.161, 0.839, 0], ["Se", "1a", 0, 0, 0.2442], ["Br", "1b", "1/3", "2/3", 0.7384], ["Br", "3d", 0.4955, 0.5045, 0.2382], ["Br", "3d", 0.8358, 0.1642, 0.744]], "relaxed_in": "r²SCAN+rVV10", "before_relaxation": {"source": "a calculated one from the Alexandria database", "space_group": "P3m1", "cell": {"a": 8.308, "c": 6.897}, "sites": [["Y", "3d", 0.1606, 0.8394, 0], ["Se", "1a", 0, 0, 0.2226], ["Br", "1b", "1/3", "2/3", 0.7596], ["Br", "3d", 0.493, 0.507, 0.2162], ["Br", "3d", 0.8395, 0.1605, 0.7638]]}}, "values": {"formation_energy_eV_per_atom": -2.116, "energy_above_hull_meV_per_atom": 26, "cohesive_energy_eV_per_atom": 4.49, "band_gap_eV": 3.38, "gap_is_direct": true, "least_direct_gap_eV": 3.38, "density_g_per_cm3": 4.14, "volume_Å3_per_atom": 32.98, "magnetic_order": "none", "dimensions_of_bonding": 2, "is_polar": true, "nearest_neighbours_Å": {"Y–Se": 2.75, "Y–Br": 2.8}, "neighbours": {"Y": "1 Se at 2.75 Å and 5 Br (2 at 2.80, 2 at 2.81 and 1 at 2.94 Å) [YSeBr₅ octahedron, angles 85 to 95°]", "Se": "3 Y at 2.75 Å", "Br1": "3 Y at 2.94 Å", "Br2": "2 Y at 2.80 Å (98° apart)", "Br3": "2 Y at 2.81 Å (89° apart)"}, "shortest_distances_of_other_pairs_Å": {"Y–Y": 3.94}, "lowest_mixture_of_other_formulas": [{"formula": "YBr3", "space_group": "C2/m", "share_of_atoms": 0.727, "formation_energy_eV_per_atom": -2.13, "structure_is_from": "the Materials Project"}, {"formula": "YSeBr", "space_group": "Pmmn", "share_of_atoms": 0.273, "formation_energy_eV_per_atom": -2.173, "structure_is_from": "Alexandria"}], "energy_above_that_mixture_meV_per_atom": 26}, "notes_on_the_results": {"notes": ["Through its 1 Se and 5 Br, Y shares edges with 4 Y.", "The strongest bonds, judged by their lengths, form layers, and the shortest contact between those is Br–Br at 3.90 Å.", "No moments survive from a start with parallel spins.", "The band gap is direct, at Γ."]}, "run_times": {"relaxation_and_ground_state": ["The learned potential PET-MAD, first guess at the structure, which DFT may not use (11 atoms): 11 s on 4 vCPUs (Intel Xeon).", "r²SCAN+rVV10 single point (11 atoms, 36 k-points, spin-polarised): 9 s on 4 vCPUs (AMD EPYC).", "r²SCAN+rVV10 relaxation (11 atoms, 36 k-points, 7 steps): 20 s on 4 vCPUs (Intel Xeon).", "r²SCAN+rVV10 relaxation (11 atoms, 150 k-points, 2 steps): 10 s on 16 vCPUs (Intel Xeon).", "r²SCAN+rVV10 single point with band energies (11 atoms, 36 k-points, bands at 57 k-points): 10 s on 16 vCPUs (Intel Xeon).", "r²SCAN+rVV10 single point with band energies (11 atoms, 36 k-points, bands at 5 k-points): 15 s on 4 vCPUs (Intel Xeon).", "Together these used 9.0 vCPU-minutes."]}}